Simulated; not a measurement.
{"formula": "As2S3", "space_group": "P-1", "property": "one free layer's structure and bands, and the energy to peel it off the crystal", "method": {"name": "r²SCAN+rVV10, with HSE06 for the gap that is marked so", "program": "dft", "known_error": "In our tests its exfoliation energies lay within the wide scatter of measurements for three crystals and 35% under the one measurement for a fourth, the gaps of 11 monolayers were on average a fifth narrower than tunnelling spectra give on a substrate (which itself narrows them), and the ionisation energies of three dichalcogenides were within 0.15 eV of the usual values on a substrate, so that with the narrow gaps their affinities came out 0.4 to 0.6 eV too large, while wide-gap BN's ionisation energy was 1.5 eV too small. Those tests were all without HSE06."}, "notes": ["X lies along the layer's a, and Y along its b.", "The layer is polar, so its ionisation energies and affinities are for its lower face and then its upper one, by the heights in its structure.", "The layer's values leave out spin–orbit coupling.", "The shortest contact between the crystal's layers is S–S.", "The layer was relaxed with about 14 Å of vacuum between its images, keeping its symmetry, and wasn't tested for distortions or unstable vibrations. Its cell is converged to about 0.3% by its stress, with any steps made between relaxations in fixed cells.", "The space group and the ground state are the bulk crystal's, as are the sizes of the errors in the later notes, though their warnings about the method hold for the layer too.", "The remaining notes are on the crystal's structure and ground state.", "A real form can lie above another if it is made at high pressure or temperature. DFT can also misrank two forms, as r²SCAN puts rutile above anatase, and hcp Co above bcc.", "The gap in r²SCAN+rVV10 is typically 20 to 30% too narrow, by our tests."], "caution": "Some of these results are doubtful; see the notes after them.", "structure": {"free_layer": {"layer_group_in_its_standard_setting": "p1", "cell": {"a": 5.826, "b": 8.787, "gamma": 90.02}, "columns": ["element", "x", "y", "height_Å"], "atoms": [["As", 0.2034, 0.7829, -0.786], ["As", 0.7508, 0.2824, -0.778], ["As", 0.6953, 0.6355, 0.786], ["As", 0.2581, 0.1347, 0.799], ["S", 0.8548, 0.6814, -1.247], ["S", 0.0995, 0.1807, -1.235], ["S", 0.352, 0.5597, -0.023], ["S", 0.6025, 0.0598, 0.001], ["S", 0.8045, 0.3937, 1.246], ["S", 0.1501, 0.8923, 1.247]], "relaxed_in": "r²SCAN+rVV10"}, "bulk_crystal": {"cell": {"a": 5.759, "b": 8.808, "c": 10.269, "alpha": 77.9, "beta": 76.13, "gamma": 89.86}, "sites": [["As", "2i", 0.0647, 0.137, 0.3317], ["As", "2i", 0.1882, 0.8271, 0.1626], ["As", "2i", 0.3763, 0.6763, 0.834], ["As", "2i", 0.3914, 0.3616, 0.6722], ["S", "2i", 0.0546, 0.2759, 0.6262], ["S", "2i", 0.0987, 0.0803, 0.1213], ["S", "2i", 0.2473, 0.4235, 0.8809], ["S", "2i", 0.2427, 0.3802, 0.2521], ["S", "2i", 0.3112, 0.776, 0.6228], ["S", "2i", 0.4986, 0.1182, 0.7555]], "relaxed_in": "r²SCAN+rVV10", "starting_structure": "a measured one from the Crystallography Open Database"}}, "values": {"exfoliation_energy_meV_per_Å2": 17.2, "exfoliation_energy_meV_per_atom": 87, "layer_band_gap_eV": 2.56, "layer_gap_is_direct": null, "layer_least_direct_gap_eV": 2.59, "layer_least_direct_gap_at": "X", "layer_band_gap_hse06_eV": 3.26, "layer_ionisation_energy_eV": [5.94, 5.91], "layer_electron_affinity_eV": [3.38, 3.35], "layer_step_in_vacuum_level_eV": 0.03, "layer_magnetic_order": "none", "layer_thickness_between_outermost_nuclei_Å": 2.49, "layer_strain_when_freed_percent": {"least": -0.3, "greatest": 1.2}, "layer_spacing_in_the_crystal_Å": 4.87, "shortest_contact_between_layers_Å": 3.44}, "ground_state": {"method": "r²SCAN+rVV10", "program": "dft", "energy_above_hull_meV_per_atom": 6, "magnetic_order": "none"}, "notes_on_the_results": {"notes": ["The layer's gap comes out indirect, with its valence top at a point 0.6 of the way from Γ to X and its conduction bottom at X, but by under 0.1 eV, too little for the method to settle.", "In HSE06, by the DFT code, at the same positions and without spin–orbit coupling or a dipole correction, the layer's gap is 3.26 eV, direct or nearly so. The crystal's gap in HSE06 is 2.64 eV.", "The remaining notes are on the crystal's structure and ground state.", "The crystal lies 6 meV per atom above another structure of this formula, a measured one (COD 9008211) in space group P2_1/c."]}, "run_times": {"this_property": ["r²SCAN+rVV10 single point, 13 runs (20 atoms, 36 k-points): 9 to 25 s each on 16 vCPUs (AMD EPYC), summing to 3.9 min.", "r²SCAN+rVV10 single point, 2 runs (10 atoms, 12 k-points, cell with vacuum): 30 s each on 4 vCPUs (AMD EPYC).", "r²SCAN+rVV10 relaxation in a fixed cell, 5 runs (10 atoms, 12 k-points, cell with vacuum): from 35 s (5 steps) to 1.9 min (4 steps) on 16 vCPUs, summing to 5.5 min.", "r²SCAN+rVV10 single point with band energies, 2 runs (10 atoms, 12 k-points, cell with vacuum): 23 s (bands at 35 k-points) and 43 s (bands at 36 k-points) on 16 vCPUs (AMD EPYC).", "HSE06 single point with band energies, 2 runs: 3.9 min (20 atoms, 24 k-points, bands at 4 k-points) and 4.9 min (10 atoms, 12 k-points, bands at 3 k-points, cell with vacuum) on 32 vCPUs (AMD EPYC).", "Together these used 7.5 vCPU-hours."]}}